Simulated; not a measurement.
{"formula": "CaAg2F6", "space_group": "P-1", "property": "a calculation that gave no result", "of": {"calculation": "magnetocrystalline anisotropy", "settings": {"functional": "r2SCAN", "self-consistent": false}}, "method": {"name": "magnetocrystalline anisotropy, for the crystal as relaxed in r²SCAN+rVV10", "program": "dft"}, "notes": ["The remaining notes are on the crystal's structure and ground state.", "Without a U, the gap in r²SCAN+rVV10 of a compound with moments on an open d shell can be several times too narrow.", "r²SCAN+rVV10 can choose the wrong magnetic order, or give one to a crystal that really has none."], "caution": "The crystal's structure or ground state is in some doubt; see the notes after the results.", "structure": {"cell": {"a": 3.898, "b": 5.44, "c": 6.246, "alpha": 104.49, "beta": 105.08, "gamma": 97.99}, "sites": [["Ag", "2i", 0.3498, 0.3371, 0.6663], ["Ca", "1a", 0, 0, 0], ["F", "2i", 0.1331, 0.8842, 0.3388], ["F", "2i", 0.1836, 0.3846, 0.3232], ["F", "2i", 0.4692, 0.7573, 0.016]], "relaxed_in": "r²SCAN+rVV10", "starting_structure": "a calculated one from the Alexandria database"}, "ground_state": {"method": "r²SCAN+rVV10", "program": "dft", "energy_above_hull_meV_per_atom": 58, "magnetic_order": "antiferromagnetic", "kind_of_order_is_decided_in_this_method": false}, "notes_on_the_results": {"notes": ["The anisotropy is not settled, since second variation couldn't be solved, and self-consistent runs alone aren't made for an order of so low a symmetry. The finest k-mesh has 60 points, with a smearing of 0.05 eV.", "The remaining notes are on the crystal's structure and ground state.", "The crystal's relaxation began in space group C2/m with 9 atoms in the primitive cell, and didn't keep that symmetry.", "The magnetic order is undecided, since a start with parallel spins from this structure ends lower.", "Against the structure on which the magnetic orders were first compared, the lowest one's relaxation strains the crystal by up to 14.2% and shifts atoms by up to 0.66 Å.", "Relaxed from the crystal's structure, a start with parallel spins ends as low or lower, so the magnetic order is in doubt."]}, "run_times": {"this_calculation": ["r²SCAN single point with force-theorem magnetic anisotropy, stopped by an error (18 atoms, 60 k-points, spin-polarised): 41 s on 16 vCPUs (AMD EPYC).", "r²SCAN single point (18 atoms, 60 k-points, spin-polarised): 16 s on 16 vCPUs (AMD EPYC).", "pymatgen, Ewald sums of magnetic dipoles: 1 s on 4 vCPUs (AMD EPYC).", "Together these used 15 vCPU-minutes."]}}